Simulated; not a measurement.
{"formula": "YSiSe3", "space_group": "P2_1/c", "property": "electric field gradients and quadrupole couplings", "method": {"name": "r²SCAN", "program": "dft", "known_error": "In our tests on 74 crystals, 83 quadrupole couplings of various elements lay typically 10% from the measured ones, and within 25% four times in five, though small ones can be far off."}, "notes": ["The gradients are for atoms at rest. Vzz is the tensor's principal value of largest size. A site's number counts its element's sites in the structure's order.", "The remaining notes are on the crystal's structure and ground state.", "The gap in r²SCAN is typically 20 to 30% too narrow, by our tests."], "structure": {"cell": {"a": 6.759, "b": 7.465, "c": 11.584, "beta": 122.96}, "sites": [["Y", "4e", 0.2043, 0.1239, 0.2512], ["Si", "4e", 0.1421, 0.6029, 0.0637], ["Se", "4e", 0.0806, 0.1747, 0.9275], ["Se", "4e", 0.2777, 0.6933, 0.9328], ["Se", "4e", 0.4171, 0.0267, 0.7646]], "relaxed_in": "r²SCAN", "starting_structure": "a calculated one from the Alexandria database"}, "values": {"sites": {"Y": {"Vzz_1e21_V_per_m2": -4.89, "asymmetry": 0.79}, "Si": {"Vzz_1e21_V_per_m2": -3.57, "asymmetry": 0.28}, "Se1": {"Vzz_1e21_V_per_m2": 21.0, "asymmetry": 0.25, "Vzz_axis": "towards a neighbouring Si"}, "Se2": {"Vzz_1e21_V_per_m2": 19.9, "asymmetry": 0.36, "Vzz_axis": "towards a neighbouring Si"}, "Se3": {"Vzz_1e21_V_per_m2": 23.9, "asymmetry": 0.63, "Vzz_axis": "towards a neighbouring Si"}}}, "ground_state": {"method": "r²SCAN", "program": "dft", "energy_above_hull_meV_per_atom": 28, "magnetic_order": "none"}, "notes_on_the_results": {"notes": ["By Löwdin's projections, Se1's p orbital along the axis of Vzz holds 1.32 electrons, and the two across it 1.64 each on average; Se2's p orbital along the axis of Vzz holds 1.31 electrons, and the two across it 1.64 each on average; Se3's p orbital along the axis of Vzz holds 1.30 electrons, and the two across it 1.66 each on average. These counts move charge from anions to cations, so they compare only between sites with like neighbours, and to about 0.03 electron. In our tests such counts followed large changes of a gradient, but not always those of about 10%."]}, "run_times": {"this_property": ["r²SCAN single point with electric field gradients (20 atoms, 90 k-points): 11 s on 16 vCPUs (AMD EPYC).", "r²SCAN single point (20 atoms, 90 k-points): 23 s on 16 vCPUs (AMD EPYC).", "Together these used 9.1 vCPU-minutes."]}}